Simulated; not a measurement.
{"formula": "ZrVMo14", "space_group": "Cmmm", "property": "optical response and colour of a metal", "method": {"name": "r²SCAN", "program": "dft", "known_error": "In our tests on 21 metals, its reflectance near 633 nm missed the measured one by 4 percentage points in the median, but by 19 to 28 in copper, TiN and AuAl₂, and in an earlier test by 38 in VN."}, "notes": ["The spectrum is that of independent particles, without local fields or spin–orbit coupling. The free electrons' damping isn't calculated, but taken as 0.1 eV. The transitions between bands are smeared by 0.1 eV, and their lifetimes, which would smooth peaks and dips, are left out.", "A reflectance is a flat surface's at normal incidence, and the colour is that of its mirror reflection in daylight. They and ε are means over polarisations. The film is free-standing and has that mean ε, and the sunlight is AM1.5G. The sphere is far smaller than the wavelength, and a value for a range is a mean over photon energy.", "The lowest plasmon is taken as the first energy at which ε₁ rises through zero with an ε₂ under 2, or under 5 if that zero is sharp. The strongest peak of energy loss can lie far higher. Over 8 eV ε₁ often grazes zero, so the plasmon can be many eV wide, and another zero could have counted. Its energy hasn't been tested against measurement."], "structure": {"cell": {"a": 6.314, "b": 8.947, "c": 8.942}, "sites": [["Zr", "2a", 0, 0, 0], ["V", "2b", 0.5, 0, 0], ["Mo", "2c", 0.5, 0, 0.5], ["Mo", "2d", 0, 0, 0.5], ["Mo", "4e", 0.25, 0.25, 0], ["Mo", "4f", 0.25, 0.25, 0.5], ["Mo", "8n", 0, 0.2516, 0.2506], ["Mo", "8o", 0.2539, 0, 0.2548]], "relaxed_in": "r²SCAN", "starting_structure": "a calculated one from the Alexandria database"}, "values": {"unscreened_plasma_energy_of_free_electrons_eV": 7.05, "least_unscreened_plasma_energy_over_polarisations_eV": 6.62, "polarisation_of_plasmon_and_onset": "none, as they are those of the mean ε", "lowest_plasmon_eV": 11.14, "interband_onset_eV": null, "reflectance_percent": {"450 nm": 59, "550 nm": 60, "633 nm": 61, "650 nm": 62}, "permittivity_at_633_nm": {"ε1": -1.8, "ε2": 31}, "interband_ε2": {"0.5 eV": 50, "0.75 eV": 33, "1 eV": 34, "1.25 eV": 37, "1.5 eV": 34, "2 eV": 30, "3 eV": 23, "5 eV": 16}, "plasmonic_quality_−ε1/ε2_at_633_nm": 0.06, "colour_CIELAB": {"L*": 82, "a*": 0, "b*": 2, "C*": 2}, "sunlight_absorbed_by_an_opaque_piece_percent": 33, "daylight_through_a_10_nm_film_percent": 14, "width_of_hyperbolic_range_eV": 0.0, "absorption_of_a_small_sphere_in_water_um2_per_um3": {"400 to 700 nm": 9.6, "700 to 1350 nm": 3.7}, "mean_interband_ε2_from_800_to_2500_nm": 36}, "ground_state": {"method": "r²SCAN", "program": "dft", "energy_above_hull_meV_per_atom": 38, "magnetic_order": "none"}, "notes_on_the_results": {"notes": ["The free electrons' plasma energy is 7.05 eV (7.3 along a, 7.2 along b and 6.6 along c). The mean ε₁ first rises through zero at 3.52 eV, but with an ε₂ of 23 that is too damped to count as a plasmon. The lowest zero that is sharp, or has little loss, is the plasmon at 11.14 eV.", "The mean ε₂ of the transitions between bands is already over 1 at 0.3 eV, the lowest energy that is looked at, so no onset is given. A clear window, in which it stays under 1 just above the plasmon, is looked for only where the plasmon lies under 5 eV.", "The absorption of a small sphere of it in water has no strong, clear peak between 0.5 and 5 eV, but rises to 26 μm² per μm³ by 5 eV. The sphere's plasmon needs ε₁ near −3.5 and a small ε₂.", "From 3.48 eV to 3.61 eV, ε₁ is negative for one polarisation and positive for another. But to count as hyperbolic it has to be larger in size than ε₂ in both, and no such range is 0.05 eV wide. Within that stretch it comes nearest at 3.56 eV, where ε is 0.02 + 23i along a, −0.11 + 23i along b and 0.07 + 23i along c."]}, "run_times": {"this_property": ["r²SCAN single point with independent-particle optics (16 atoms, 256 k-points, 271 bands, k·p interpolation between the k-points): 7.1 min on 16 vCPUs (Intel Xeon)."]}}